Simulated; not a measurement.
{"formula": "BaSrRuO4", "space_group": "I4mm", "property": "Mössbauer parameters", "of": {"nucleus": "99Ru"}, "method": {"name": "r²SCAN", "program": "dft", "known_error": "In our tests its isomer shifts missed 11 measured ones by 0.06 mm/s on average, of a range of 1.9."}, "notes": ["The parameters are for atoms at rest. Velocities are for the γ ray of 89.4 keV. The coupling is eQVzz, for the excited level's tabulated quadrupole moment Q of +231 mb (Stone, IAEA, INDC(NDS)-0833, 2021).", "The hyperfine field rests on the calculated magnetic order, leaves out its orbital and dipolar parts, which can be as large, and isn't given as a value. In our tests on two oxides, with parallel spins, it was 0.9 and 2.9 times the measured one.", "The isomer shift is against Ru metal, from the density at the nucleus by a straight line that is fitted to the measured shifts of 11 sites. Four of those are complex ions, which we calculated in salts of our own choice. We haven't compared this nucleus's calculated couplings with measured ones.", "The gradients are those of the magnetic state, whose order, uneven filling of the orbitals or slight distortion can give a site a gradient or an asymmetry that the structure's symmetry forbids.", "The gradient at Ru depends on how its open d shell is filled, which spin–orbit coupling, left out here, can change. In our tests on four salts of Fe with nearly degenerate d orbitals, the splittings were mostly 1.6 to 3 times too large.", "The remaining notes are on the crystal's structure and ground state.", "Without a U, r²SCAN can turn an insulating oxide or halide with moments into a metal.", "r²SCAN can give a metal moments that are too large, or that the real one lacks, and can choose the wrong order."], "caution": "The crystal's structure or ground state is in some doubt; see the notes after the results.", "values": {"sites": {"Ru": {"isomer_shift_mm_per_s": -0.32, "quadrupole_coupling_mm_per_s": -0.32, "Vzz_1e21_V_per_m2": -4.18, "asymmetry": 0, "Vzz_axis": "along c (towards a neighbouring O)", "contact_hyperfine_field_T": null}}}, "structure": {"cell": {"a": 3.945, "c": 13.063}, "sites": [["Ba", "2a", 0, 0, 0], ["Sr", "2a", 0, 0, 0.291], ["Ru", "2a", 0, 0, 0.649], ["O", "2a", 0, 0, 0.4887], ["O", "2a", 0, 0, 0.8041], ["O", "4b", 0, 0.5, 0.1534]], "relaxed_in": "r²SCAN", "starting_structure": "a calculated one, made by putting other elements into a structure from the Materials Project or the Crystallography Open Database and relaxing it with the learned potential PET-OMat"}, "ground_state": {"method": "r²SCAN", "program": "dft", "energy_above_hull_meV_per_atom": 19, "magnetic_order": "ferromagnetic", "kind_of_order_is_decided_in_this_method": false}, "notes_on_the_results": {"notes": ["At Ru the calculation gives a contact hyperfine field of −34.7 T, counted as positive along the crystal's net spin moment.", "By Löwdin's projections, Ru's d orbitals hold 6.26 electrons, and dxy + dx²−y² − (dxz + dyz)/2 − dz² is −0.15, with z along the axis of Vzz. These counts move charge from anions to cations, so they compare only between sites with like neighbours, and to about 0.03 electron. A positive imbalance makes Vzz more positive, but uneven p orbitals, which aren't counted, often outweigh it.", "The remaining notes are on the crystal's structure and ground state.", "The magnetic order is undecided, since the lowest states are too close to rank with confidence.", "The Ru ions lie on a symmetry axis and, by a rough count from the net moment, may have their d level partly filled, and no run started from a Jahn–Teller distortion that alternates from ion to ion. So r²SCAN could have missed a gap that needs such a distortion, or an order of the orbitals or charges.", "The ground state leaves out spin–orbit coupling, which is strong on Ru, and can change or remove the moments, and with them the order and any gap."]}, "run_times": {"this_property": ["r²SCAN single point with electric field gradients, 2 runs (7 atoms, spin-polarised): 38 s (1,944 k-points) and 52 s (3,969 k-points) on 16 vCPUs (AMD EPYC).", "r²SCAN single point (7 atoms, 1,600 k-points, spin-polarised): 21 s on 16 vCPUs (AMD EPYC).", "Together these used 30 vCPU-minutes."]}}